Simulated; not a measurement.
{"material": "amorphous GeO₂ on Si", "family": "amorphous insulators on silicon, germanium and other cubic channels", "design": {"channel": "Si", "host": "Ge", "guest": null, "share": 0.5, "nitrogen": 0}, "what": "one periodic stack of amorphous GeO₂ and Si(001), with two interfaces", "formula": "Ge42O100Si88", "method": "A stack is periodic, with two abrupt interfaces on Si(001), and has no native oxide, interlayer, hydrogen or fixed charge. The insulator has just enough extra anions to take the electrons of the faces' cut bonds. The insulator was melted and quenched between the faces by the learned potential PET-MAD, with every mass set to 25 u, under restraints that keep the channel whole, its back bonds free of anions, the anions apart and the film unpolarised. Then r²SCAN relaxed it for up to about eight steps at one k-point, with the channel's inner planes held, and lined up the two sides by the potentials at their atoms. The insulator's edges are medians over 6 cells of the glass alone, which PET-MAD quenched and r²SCAN relaxed. They are from PBE0 with 1/ε∞ of exact exchange, in one snapshot of PET-MAD's zero-point and 300 K vibrations. The channel's edges are HSE06's at r²SCAN's lattice, with the valence edge raised as spin–orbit coupling raises r²SCAN's. The code is our DFT code, but for the channel's lattice and spin–orbit shift and the glass's ε∞, which are VASP's.", "check_against_measurements": {"summary": "This method failed its check, against internal photoemission from one group on 12 channels and photoemission from seven groups on silicon. Between channels, a change in the insulator's conduction edge over the channel's valence edge was 0.68 eV off (root mean square), where 0.5 was allowed and predicting no change gives 0.70. A change of insulator was 0.69 eV off for electrons, against 0.64, and 0.87 for holes, against 0.92. Without silica, both were about twice as far off as predicting no change. Against internal photoemission, the conduction edges of insulators other than silica lay 0.5 eV too low on silicon, on average, and 0.5 eV too high on germanium. Barriers for holes were 0.7 eV too high on average, and Al₂O₃'s and HfO₂'s on silicon 0.9 to 2.3 eV too high. Nine of the alloy channels weren't compared, SiGe among them. The channel's gap, which the barrier for electrons subtracts, is unchecked, as are the density, the permittivity and the bonds.", "properties": {}}, "caveats": ["The potential feels no long-range field, and it sets where the ions near the interface end up, and so the interface's dipole. Melting eight pairs again in r²SCAN moved their mean barriers by up to 0.7 eV, and the standard errors leave that out.", "A stack has a gap if r²SCAN gives it over 0.3 eV at its one k-point. The others are averaged in, and the mean is unsound if they are the majority.", "By our own rule, a cell is partly crystallised if its cations' strongest Bragg peak is over half a perfect crystal's. Glassy ones have 0.15 to 0.4 of it, and some lie between.", "The hybrid's gaps of these glasses can miss those of real films by about 2 eV either way. Silica's is 9.9 eV against a measured 8.9 (Afanas'ev and Stesmans, 2000)."], "this_stack": {"electron_barrier_ev": null, "hole_barrier_ev": null, "r2scan_gap_at_one_k_point_ev": 0.163}, "mean_of_all_stacks": {"electron_barrier_ev": null, "hole_barrier_ev": null, "percent_with_a_gap": 20.0}, "partly_crystallised": false, "strongest_bragg_peak_of_the_cations": 0.203, "mean_atom_of_the_channel_faces": {"bonds_to_insulator_anions": 2.188, "bonds_to_insulator_cations": 0.0, "bonds_along_the_face": 0.0, "share_with_under_four_bonds": 0.0}, "largest_force_left_ev_angstrom": 0.243, "quench_ps": 14.7, "structure_from_learned_potential": {"lattice_angstrom": [[10.88, 0.0, 0.0], [0.0, 10.88, 0.0], [0.0, 0.0, 34.072]], "sites_fractional": [["Si", 0.9717, 0.9924, 0.3974], ["Si", 0.2763, 0.2674, 0.396], ["Si", 0.0341, 0.5013, 0.4164], ["Si", 0.2194, 0.7329, 0.4024], ["Si", 0.5215, 0.0003, 0.3955], ["Si", 0.7209, 0.2153, 0.4048], ["Si", 0.4745, 0.4814, 0.3963], ["Si", 0.7826, 0.7708, 0.4016], ["Si", 0.1251, 0.3795, 0.3594], ["Si", 0.3774, 0.1166, 0.3583], ["Si", 0.1145, 0.8716, 0.3603], ["Si", 0.3699, 0.633, 0.3603], ["Si", 0.627, 0.3702, 0.3621], ["Si", 0.8641, 0.1292, 0.358], ["Si", 0.6377, 0.8667, 0.3573], ["Si", 0.8866, 0.6138, 0.3643], ["Si", 0.9993, 0.252, 0.3205], ["Si", 0.2453, 0.9952, 0.3203], ["Si", 0.995, 0.7439, 0.32], ["Si", 0.2496, 0.5033, 0.3194], ["Si", 0.5018, 0.2488, 0.3198], ["Si", 0.7501, 1.0, 0.3176], ["Si", 0.5008, 0.7492, 0.3197], ["Si", 0.7522, 0.4994, 0.3224], ["Si", 0.125, 0.125, 0.2794], ["Si", 0.375, 0.375, 0.2794], ["Si", 0.125, 0.625, 0.2794], ["Si", 0.375, 0.875, 0.2794], ["Si", 0.625, 0.125, 0.2794], ["Si", 0.875, 0.375, 0.2794], ["Si", 0.625, 0.625, 0.2794], ["Si", 0.875, 0.875, 0.2794], ["Si", 0.0, 0.0, 0.2395], ["Si", 0.25, 0.25, 0.2395], ["Si", 0.0, 0.5, 0.2395], ["Si", 0.25, 0.75, 0.2395], ["Si", 0.5, 0.0, 0.2395], ["Si", 0.75, 0.25, 0.2395], ["Si", 0.5, 0.5, 0.2395], ["Si", 0.75, 0.75, 0.2395], ["Si", 0.125, 0.375, 0.1996], ["Si", 0.375, 0.125, 0.1996], ["Si", 0.125, 0.875, 0.1996], ["Si", 0.375, 0.625, 0.1996], ["Si", 0.625, 0.375, 0.1996], ["Si", 0.875, 0.125, 0.1996], ["Si", 0.625, 0.875, 0.1996], ["Si", 0.875, 0.625, 0.1996], ["Si", 0.0, 0.25, 0.1597], ["Si", 0.25, 0.0, 0.1597], ["Si", 0.0, 0.75, 0.1597], ["Si", 0.25, 0.5, 0.1597], ["Si", 0.5, 0.25, 0.1597], ["Si", 0.75, 0.0, 0.1597], ["Si", 0.5, 0.75, 0.1597], ["Si", 0.75, 0.5, 0.1597], ["Si", 0.125, 0.125, 0.1197], ["Si", 0.375, 0.375, 0.1197], ["Si", 0.125, 0.625, 0.1197], ["Si", 0.375, 0.875, 0.1197], ["Si", 0.625, 0.125, 0.1197], ["Si", 0.875, 0.375, 0.1197], ["Si", 0.625, 0.625, 0.1197], ["Si", 0.875, 0.875, 0.1197], ["Si", 0.0011, 0.9984, 0.0788], ["Si", 0.2448, 0.2548, 0.0809], ["Si", 0.997, 0.5032, 0.0798], ["Si", 0.2544, 0.751, 0.0789], ["Si", 0.5017, 0.9975, 0.0793], ["Si", 0.7488, 0.248, 0.0782], ["Si", 0.4971, 0.5035, 0.0789], ["Si", 0.7466, 0.7559, 0.0802], ["Si", 0.1283, 0.3864, 0.0403], ["Si", 0.3826, 0.1386, 0.0456], ["Si", 0.136, 0.8787, 0.0392], ["Si", 0.3791, 0.6349, 0.0366], ["Si", 0.6216, 0.3748, 0.0394], ["Si", 0.8729, 0.1206, 0.0378], ["Si", 0.6308, 0.882, 0.0388], ["Si", 0.8734, 0.632, 0.0414], ["Si", 0.0256, 0.2378, 0.0039], ["Si", 0.1912, 0.0023, 0.9836], ["Si", 0.9991, 0.7566, 0.0006], ["Si", 0.2699, 0.4895, 0.9973], ["Si", 0.4715, 0.274, 0.0006], ["Si", 0.831, 0.9963, 0.9799], ["Si", 0.528, 0.7431, 0.9965], ["Si", 0.7256, 0.5268, 0.0036], ["O", 0.1195, 0.3684, 0.6647], ["Ge", 0.7472, 0.0934, 0.7531], ["O", 0.7762, 0.3726, 0.5973], ["O", 0.1989, 0.4803, 0.794], ["Ge", 0.3826, 0.8132, 0.8262], ["Ge", 0.2769, 0.6224, 0.6033], ["O", 0.233, 0.4691, 0.595], ["O", 0.5599, 0.4025, 0.7503], ["O", 0.1262, 0.9729, 0.6121], ["Ge", 0.9706, 0.9537, 0.6018], ["O", 0.6709, 0.3561, 0.8251], ["O", 0.518, 0.5493, 0.4358], ["O", 0.0036, 0.2852, 0.5772], ["O", 0.2952, 0.1878, 0.902], ["O", 0.2835, 0.6946, 0.815], ["O", 0.4008, 0.6333, 0.6355], ["Ge", 0.6949, 0.3541, 0.8768], ["Ge", 0.9584, 0.182, 0.5401], ["O", 0.5845, 0.5301, 0.6805], ["O", 0.9595, 0.6892, 0.6734], ["O", 0.0164, 0.0782, 0.4338], ["O", 0.9349, 0.0341, 0.5592], ["O", 0.1208, 0.9278, 0.9497], ["Ge", 0.507, 0.351, 0.8323], ["Ge", 0.1683, 0.139, 0.8742], ["O", 0.036, 0.3623, 0.4389], ["Ge", 0.9136, 0.4198, 0.5762], ["Ge", 0.7828, 0.8392, 0.915], ["O", 0.2309, 0.53, 0.9539], ["O", 0.6426, 0.6674, 0.746], ["O", 0.0368, 0.2163, 0.8885], ["O", 0.5312, 0.8129, 0.8064], ["O", 0.7631, 0.1429, 0.7022], ["Ge", 0.6403, 0.8086, 0.77], ["Ge", 0.533, 0.4814, 0.4828], ["O", 0.6194, 0.6254, 0.9906], ["O", 0.1544, 0.9777, 0.8736], ["O", 0.2759, 0.0685, 0.6742], ["O", 0.1466, 0.8427, 0.7003], ["O", 0.3053, 0.349, 0.7345], ["O", 0.7391, 0.5052, 0.8866], ["Ge", 0.1261, 0.5917, 0.9195], ["Ge", 0.6278, 0.3244, 0.5854], ["O", 0.2103, 0.512, 0.8793], ["Ge", 0.9789, 0.5922, 0.4995], ["O", 0.3986, 0.7992, 0.8771], ["O", 0.946, 0.5683, 0.4495], ["O", 0.174, 0.1571, 0.8232], ["O", 0.245, 0.8346, 0.4381], ["Ge", 0.4048, 0.1146, 0.9318], ["O", 0.8783, 0.8834, 0.4129], ["O", 0.3323, 0.0267, 0.9695], ["Ge", 0.5121, 0.0072, 0.7064], ["Ge", 0.5122, 0.8584, 0.9073], ["O", 0.3797, 0.0135, 0.601], ["O", 0.379, 0.3798, 0.6573], ["O", 0.7859, 0.249, 0.9019], ["Ge", 0.7213, 0.7076, 0.4923], ["O", 0.9258, 0.4699, 0.5275], ["O", 0.8711, 0.9831, 0.642], ["O", 0.9754, 0.3071, 0.9642], ["O", 0.1313, 0.1376, 0.9908], ["Ge", 0.0783, 0.213, 0.4543], ["O", 0.0748, 0.1868, 0.5042], ["O", 0.6494, 0.569, 0.5059], ["O", 0.9869, 0.7266, 0.7534], ["O", 0.5048, 0.2077, 0.9591], ["O", 0.2298, 0.2045, 0.4369], ["Ge", 0.4465, 0.2857, 0.7499], ["Ge", 0.5707, 0.9675, 0.5221], ["O", 0.722, 0.9401, 0.9514], ["O", 0.3863, 0.4781, 0.5063], ["O", 0.6372, 0.825, 0.513], ["O", 0.0249, 0.1494, 0.6801], ["Ge", 0.002, 0.6799, 0.6237], ["O", 0.7159, 0.7256, 0.4411], ["O", 0.3929, 0.5977, 0.7402], ["Ge", 0.2436, 0.9632, 0.7115], ["O", 0.3144, 0.946, 0.8082], ["O", 0.3917, 0.7054, 0.4822], ["O", 0.3705, 0.3791, 0.9913], ["O", 0.7853, 0.465, 0.9648], ["O", 0.5921, 0.2851, 0.5381], ["O", 0.5354, 0.3149, 0.883], ["O", 0.7795, 0.2317, 0.4476], ["Ge", 0.9254, 0.2187, 0.9245], ["O", 0.9177, 0.8873, 0.8919], ["O", 0.5445, 0.4576, 0.5978], ["O", 0.6122, 0.112, 0.4082], ["Ge", 0.1723, 0.0145, 0.7987], ["Ge", 0.6836, 0.2332, 0.4948], ["Ge", 0.2473, 0.0689, 0.6234], ["Ge", 0.2393, 0.3563, 0.6318], ["O", 0.6347, 0.0779, 0.4919], ["O", 0.5623, 0.9883, 0.6586], ["O", 0.6068, 0.991, 0.5719], ["O", 0.632, 0.9446, 0.7379], ["O", 0.4412, 0.2434, 0.8], ["O", 0.4849, 0.794, 0.9538], ["O", 0.6539, 0.8239, 0.8852], ["O", 0.9653, 0.5361, 0.6067], ["Ge", 0.0546, 0.295, 0.7064], ["Ge", 0.2996, 0.6136, 0.5128], ["O", 0.1825, 0.0547, 0.7488], ["O", 0.1553, 0.5685, 0.7157], ["O", 0.4797, 0.9115, 0.4314], ["O", 0.8751, 0.7135, 0.5091], ["O", 0.1505, 0.6039, 0.4159], ["O", 0.3932, 0.9101, 0.7216], ["Ge", 0.8928, 0.0645, 0.685], ["O", 0.8102, 0.6986, 0.9372], ["O", 0.3748, 0.3741, 0.4076], ["O", 0.4295, 0.4914, 0.8305], ["O", 0.1607, 0.7028, 0.6266], ["Ge", 0.4818, 0.4959, 0.6428], ["Ge", 0.2634, 0.5027, 0.7476], ["Ge", 0.5312, 0.0558, 0.612], ["O", 0.5002, 0.1594, 0.7233], ["O", 0.4977, 0.0182, 0.9047], ["Ge", 0.075, 0.8747, 0.9038], ["O", 0.4115, 0.9504, 0.5082], ["O", 0.8922, 0.9792, 0.7329], ["O", 0.9426, 0.7968, 0.594], ["O", 0.5871, 0.3387, 0.4675], ["Ge", 0.0709, 0.7032, 0.7101], ["O", 0.9084, 0.0778, 0.948], ["O", 0.5776, 0.2083, 0.6183], ["Ge", 0.5434, 0.5505, 0.7297], ["Ge", 0.9302, 0.8661, 0.7696], ["O", 0.7853, 0.8396, 0.7911], ["O", 0.9873, 0.5102, 0.9101], ["Ge", 0.2755, 0.5448, 0.8349], ["O", 0.9098, 0.8734, 0.9893], ["Ge", 0.8393, 0.5477, 0.924], ["O", 0.1394, 0.6117, 0.5045], ["O", 0.0322, 0.9315, 0.8032], ["O", 0.133, 0.7319, 0.8928], ["Ge", 0.3789, 0.8575, 0.4674], ["O", 0.8205, 0.2384, 0.5233], ["O", 0.3157, 0.6848, 0.5583], ["O", 0.238, 0.2181, 0.6064], ["O", 0.0528, 0.679, 0.9649]]}, "structure_after_r2scan": {"lattice_angstrom": [[10.88, 0.0, 0.0], [0.0, 10.88, 0.0], [0.0, 0.0, 34.072]], "sites_fractional": [["Si", 0.9735, 0.9909, 0.3977], ["Si", 0.2777, 0.2687, 0.3968], ["Si", 0.032, 0.5002, 0.4154], ["Si", 0.2183, 0.7315, 0.4017], ["Si", 0.5224, 0.0018, 0.396], ["Si", 0.7228, 0.2154, 0.4047], ["Si", 0.4756, 0.4814, 0.3962], ["Si", 0.7831, 0.7722, 0.4019], ["Si", 0.1267, 0.377, 0.3583], ["Si", 0.377, 0.1173, 0.3582], ["Si", 0.1157, 0.8727, 0.3605], ["Si", 0.371, 0.6331, 0.3607], ["Si", 0.628, 0.3698, 0.363], ["Si", 0.8659, 0.1285, 0.3589], ["Si", 0.6369, 0.8666, 0.3572], ["Si", 0.8829, 0.6157, 0.3627], ["Si", 0.9984, 0.2508, 0.3203], ["Si", 0.2456, 0.9952, 0.3202], ["Si", 0.9965, 0.7455, 0.3202], ["Si", 0.2503, 0.5047, 0.3196], ["Si", 0.5027, 0.2495, 0.3202], ["Si", 0.751, 0.0003, 0.3182], ["Si", 0.5004, 0.7488, 0.3197], ["Si", 0.7506, 0.4974, 0.322], ["Si", 0.125, 0.125, 0.2794], ["Si", 0.375, 0.375, 0.2794], ["Si", 0.125, 0.625, 0.2794], ["Si", 0.375, 0.875, 0.2794], ["Si", 0.625, 0.125, 0.2794], ["Si", 0.875, 0.375, 0.2794], ["Si", 0.625, 0.625, 0.2794], ["Si", 0.875, 0.875, 0.2794], ["Si", 0.0, 0.0, 0.2395], ["Si", 0.25, 0.25, 0.2395], ["Si", 0.0, 0.5, 0.2395], ["Si", 0.25, 0.75, 0.2395], ["Si", 0.5, 0.0, 0.2395], ["Si", 0.75, 0.25, 0.2395], ["Si", 0.5, 0.5, 0.2395], ["Si", 0.75, 0.75, 0.2395], ["Si", 0.125, 0.375, 0.1996], ["Si", 0.375, 0.125, 0.1996], ["Si", 0.125, 0.875, 0.1996], ["Si", 0.375, 0.625, 0.1996], ["Si", 0.625, 0.375, 0.1996], ["Si", 0.875, 0.125, 0.1996], ["Si", 0.625, 0.875, 0.1996], ["Si", 0.875, 0.625, 0.1996], ["Si", 0.0, 0.25, 0.1597], ["Si", 0.25, 0.0, 0.1597], ["Si", 0.0, 0.75, 0.1597], ["Si", 0.25, 0.5, 0.1597], ["Si", 0.5, 0.25, 0.1597], ["Si", 0.75, 0.0, 0.1597], ["Si", 0.5, 0.75, 0.1597], ["Si", 0.75, 0.5, 0.1597], ["Si", 0.125, 0.125, 0.1197], ["Si", 0.375, 0.375, 0.1197], ["Si", 0.125, 0.625, 0.1197], ["Si", 0.375, 0.875, 0.1197], ["Si", 0.625, 0.125, 0.1197], ["Si", 0.875, 0.375, 0.1197], ["Si", 0.625, 0.625, 0.1197], ["Si", 0.875, 0.875, 0.1197], ["Si", 0.9964, 0.0038, 0.081], ["Si", 0.2477, 0.2483, 0.0788], ["Si", 0.9993, 0.5022, 0.0795], ["Si", 0.2557, 0.7477, 0.0801], ["Si", 0.5039, 0.9956, 0.0783], ["Si", 0.749, 0.2503, 0.0802], ["Si", 0.4963, 0.5043, 0.0795], ["Si", 0.7488, 0.7549, 0.0792], ["Si", 0.1292, 0.3831, 0.0399], ["Si", 0.3884, 0.1325, 0.0392], ["Si", 0.1306, 0.8785, 0.0448], ["Si", 0.3773, 0.6323, 0.0366], ["Si", 0.6297, 0.3819, 0.0415], ["Si", 0.8702, 0.1267, 0.0405], ["Si", 0.6367, 0.8861, 0.0362], ["Si", 0.8801, 0.6322, 0.0397], ["Si", 0.0178, 0.237, 0.0057], ["Si", 0.1917, 0.0015, 0.993], ["Si", 0.9963, 0.7752, 0.0027], ["Si", 0.2701, 0.4858, 0.9984], ["Si", 0.4829, 0.287, 0.0027], ["Si", 0.7935, 0.9889, 0.9901], ["Si", 0.5309, 0.7357, 0.9995], ["Si", 0.7323, 0.5257, 0.0036], ["O", 0.1201, 0.3686, 0.6638], ["Ge", 0.7551, 0.0893, 0.7545], ["O", 0.7732, 0.3772, 0.5971], ["O", 0.2044, 0.4803, 0.7906], ["Ge", 0.3957, 0.8047, 0.8292], ["Ge", 0.2778, 0.6218, 0.6015], ["O", 0.233, 0.4681, 0.5938], ["O", 0.5678, 0.4005, 0.7467], ["O", 0.1296, 0.9705, 0.6157], ["Ge", 0.9759, 0.9546, 0.6024], ["O", 0.6815, 0.355, 0.8222], ["O", 0.52, 0.5489, 0.4359], ["O", 0.0008, 0.2849, 0.5778], ["O", 0.2872, 0.1634, 0.9137], ["O", 0.2961, 0.6863, 0.8173], ["O", 0.4026, 0.635, 0.6332], ["Ge", 0.7049, 0.352, 0.874], ["Ge", 0.9593, 0.1824, 0.5398], ["O", 0.5879, 0.5327, 0.6779], ["O", 0.9654, 0.6919, 0.6729], ["O", 0.0182, 0.0744, 0.4347], ["O", 0.9471, 0.0333, 0.5592], ["O", 0.1819, 0.9387, 0.9507], ["Ge", 0.5191, 0.3423, 0.8292], ["Ge", 0.1699, 0.0938, 0.8844], ["O", 0.0348, 0.3624, 0.4387], ["Ge", 0.9115, 0.4197, 0.5756], ["Ge", 0.7957, 0.8311, 0.9205], ["O", 0.2168, 0.5277, 0.9562], ["O", 0.6508, 0.6658, 0.7437], ["O", 0.0328, 0.1611, 0.8973], ["O", 0.5411, 0.8048, 0.8065], ["O", 0.77, 0.1418, 0.7039], ["Ge", 0.6473, 0.8042, 0.7696], ["Ge", 0.5335, 0.478, 0.4823], ["O", 0.6245, 0.6212, 0.9902], ["O", 0.1616, 0.9355, 0.8786], ["O", 0.2749, 0.0746, 0.6772], ["O", 0.1512, 0.8477, 0.7018], ["O", 0.3117, 0.3472, 0.7326], ["O", 0.7467, 0.5019, 0.8858], ["Ge", 0.1429, 0.5601, 0.9122], ["Ge", 0.6275, 0.3233, 0.584], ["O", 0.2263, 0.4803, 0.8752], ["Ge", 0.9773, 0.5876, 0.4985], ["O", 0.4192, 0.7905, 0.8791], ["O", 0.9431, 0.5666, 0.4488], ["O", 0.1854, 0.1331, 0.834], ["O", 0.2429, 0.8323, 0.4377], ["Ge", 0.408, 0.109, 0.9419], ["O", 0.8803, 0.8817, 0.4134], ["O", 0.3403, 0.0563, 0.9929], ["Ge", 0.5202, 0.0044, 0.7056], ["Ge", 0.5263, 0.8477, 0.9129], ["O", 0.3813, 0.0102, 0.6044], ["O", 0.3789, 0.384, 0.6567], ["O", 0.806, 0.2492, 0.8939], ["Ge", 0.7209, 0.7042, 0.4923], ["O", 0.9257, 0.464, 0.5264], ["O", 0.8755, 0.9857, 0.6422], ["O", 0.9711, 0.2957, 0.964], ["O", 0.1153, 0.1283, 0.9932], ["Ge", 0.0769, 0.2129, 0.4535], ["O", 0.0735, 0.1916, 0.5038], ["O", 0.6489, 0.5657, 0.5058], ["O", 0.9949, 0.7231, 0.7527], ["O", 0.5146, 0.2109, 0.9619], ["O", 0.2298, 0.2054, 0.4373], ["Ge", 0.454, 0.284, 0.747], ["Ge", 0.5697, 0.9642, 0.5216], ["O", 0.7096, 0.9037, 0.9577], ["O", 0.3865, 0.4753, 0.5057], ["O", 0.6391, 0.8225, 0.5133], ["O", 0.0303, 0.1479, 0.6822], ["Ge", 0.0038, 0.6801, 0.623], ["O", 0.7164, 0.7242, 0.4411], ["O", 0.4007, 0.5968, 0.7384], ["Ge", 0.2491, 0.9673, 0.7146], ["O", 0.3243, 0.9312, 0.8083], ["O", 0.3909, 0.7027, 0.481], ["O", 0.3771, 0.3838, 0.989], ["O", 0.7862, 0.4551, 0.9648], ["O", 0.591, 0.2865, 0.5367], ["O", 0.5454, 0.3086, 0.8798], ["O", 0.7814, 0.2292, 0.4481], ["Ge", 0.9125, 0.1967, 0.928], ["O", 0.9376, 0.8834, 0.904], ["O", 0.5406, 0.4546, 0.5959], ["O", 0.6129, 0.1127, 0.4086], ["Ge", 0.1815, 0.003, 0.804], ["Ge", 0.6831, 0.2302, 0.494], ["Ge", 0.2494, 0.0689, 0.6263], ["Ge", 0.2405, 0.3568, 0.6309], ["O", 0.6311, 0.0757, 0.4914], ["O", 0.5729, 0.9862, 0.6581], ["O", 0.6056, 0.9878, 0.5714], ["O", 0.6382, 0.9413, 0.7378], ["O", 0.4531, 0.2363, 0.7965], ["O", 0.4767, 0.7787, 0.9566], ["O", 0.6675, 0.8214, 0.8887], ["O", 0.9637, 0.5377, 0.6056], ["Ge", 0.0558, 0.2975, 0.7058], ["Ge", 0.2987, 0.6101, 0.5111], ["O", 0.1923, 0.0522, 0.7541], ["O", 0.1647, 0.5713, 0.7129], ["O", 0.4791, 0.9139, 0.4319], ["O", 0.8742, 0.7084, 0.5096], ["O", 0.1476, 0.6036, 0.4151], ["O", 0.3994, 0.9101, 0.7208], ["Ge", 0.898, 0.0623, 0.6861], ["O", 0.8222, 0.6847, 0.9395], ["O", 0.3748, 0.3756, 0.4083], ["O", 0.4403, 0.4815, 0.8251], ["O", 0.1626, 0.7007, 0.6258], ["Ge", 0.4831, 0.4978, 0.6409], ["Ge", 0.2711, 0.5021, 0.7446], ["Ge", 0.5343, 0.0535, 0.612], ["O", 0.5065, 0.1585, 0.72], ["O", 0.4922, 0.0049, 0.9156], ["Ge", 0.0924, 0.839, 0.918], ["O", 0.4109, 0.9452, 0.5085], ["O", 0.898, 0.9753, 0.7333], ["O", 0.9454, 0.7988, 0.594], ["O", 0.5854, 0.3349, 0.4667], ["Ge", 0.0783, 0.7054, 0.7091], ["O", 0.8399, 0.0827, 0.9539], ["O", 0.5801, 0.2066, 0.6172], ["Ge", 0.5509, 0.5498, 0.7274], ["Ge", 0.9386, 0.8618, 0.77], ["O", 0.7923, 0.8351, 0.7902], ["O", 0.9947, 0.4973, 0.9107], ["Ge", 0.2883, 0.5327, 0.8316], ["O", 0.9097, 0.8929, 0.9937], ["Ge", 0.8459, 0.5359, 0.9246], ["O", 0.1379, 0.6059, 0.5038], ["O", 0.0369, 0.9262, 0.8043], ["O", 0.151, 0.7078, 0.8935], ["Ge", 0.3769, 0.8555, 0.4668], ["O", 0.8155, 0.2296, 0.5255], ["O", 0.3125, 0.6842, 0.5563], ["O", 0.2401, 0.2159, 0.6071], ["O", 0.0579, 0.7357, 0.9613]]}, "definitions": "The barrier for holes is the channel's valence edge less the insulator's, and that for electrons is the insulator's conduction edge less the channel's. By our own rule, the glass's valence edge passes over one filled level for every 20 anions, which in oxides usually puts it 0.2 to 0.7 eV under the highest, and with nitrogen can put it further. Its conduction edge passes over up to as many empty levels that are spread over fewer than ten atoms.", "notes_on_the_results": {"why_null": "Most of this design's stacks have no gap, so charge can cross their interfaces and pin the line-up. The mean barriers are left null, as are those of each stack with no gap."}, "run_times": ["r²SCAN and HSE06 on the channel's crystal in our DFT code (8 atoms): 26 s on 16 vCPUs (Intel Xeon).", "melt, quench and vibrations of the glass with PET-MAD, 6 runs (114 atoms): 2,234 to 2,953 s each on 4 vCPUs (AMD EPYC).", "r²SCAN relaxation of the glass in our DFT code, 6 runs (114 atoms): 148 to 634 s each on 16 vCPUs (AMD EPYC, Intel Xeon).", "levels of the glass in our DFT code, once with HSE06 and twice with dielectric-dependent PBE0, 6 runs (114 atoms): 408 to 4,064 s each on 16 vCPUs (AMD EPYC, Intel Xeon).", "melt and quench of the insulator on the channel with PET-MAD, 10 runs (230 atoms): 633 to 1,561 s each on 16 vCPUs (AMD EPYC, Intel Xeon).", "r²SCAN relaxation of the stack in our DFT code, 10 runs (230 atoms): 151 to 324 s each on 16 vCPUs (AMD EPYC)."]}